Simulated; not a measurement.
{"formula": "Hf2TaAl", "space_group": "P4/mmm", "property": "optical response and colour of a metal", "method": {"name": "r²SCAN", "program": "dft", "known_error": "In our tests on 21 metals, its reflectance near 633 nm missed the measured one by 4 percentage points in the median, but by 19 to 28 in copper, TiN and AuAl₂, and in an earlier test by 38 in VN."}, "notes": ["The spectrum is that of independent particles, without local fields or spin–orbit coupling. The free electrons' damping isn't calculated, but taken as 0.1 eV. The transitions between bands are smeared by 0.1 eV, and their lifetimes, which would smooth peaks and dips, are left out.", "A reflectance is a flat surface's at normal incidence, and the colour is that of its mirror reflection in daylight. They and ε are means over polarisations. The film is free-standing and has that mean ε, and the sunlight is AM1.5G. The sphere is far smaller than the wavelength, and a value for a range is a mean over photon energy.", "The lowest plasmon is taken as the first energy at which ε₁ rises through zero with an ε₂ under 2, or under 5 if that zero is sharp. The strongest peak of energy loss can lie far higher. Over 8 eV ε₁ often grazes zero, so the plasmon can be many eV wide, and another zero could have counted. Its energy hasn't been tested against measurement."], "structure": {"cell": {"a": 4.343, "c": 4.083}, "sites": [["Hf", "2e", 0, 0.5, 0.5], ["Ta", "1a", 0, 0, 0], ["Al", "1c", 0.5, 0.5, 0]], "relaxed_in": "r²SCAN", "starting_structure": "a calculated one from the Alexandria database"}, "values": {"unscreened_plasma_energy_of_free_electrons_eV": 4.0, "least_unscreened_plasma_energy_over_polarisations_eV": 3.65, "polarisation_of_plasmon_and_onset": "along c", "lowest_plasmon_eV": 17.39, "interband_onset_eV": null, "reflectance_percent": {"450 nm": 55, "550 nm": 54, "633 nm": 55, "650 nm": 56}, "permittivity_at_633_nm": {"ε1": 0.55, "ε2": 22}, "interband_ε2": {"0.5 eV": 50, "0.75 eV": 43, "1 eV": 42, "1.25 eV": 34, "1.5 eV": 31, "2 eV": 21, "3 eV": 16, "5 eV": 8.6}, "colour_CIELAB": {"L*": 79, "a*": 0, "b*": 0, "C*": 0}, "sunlight_absorbed_by_an_opaque_piece_percent": 41, "daylight_through_a_10_nm_film_percent": 20, "width_of_hyperbolic_range_eV": 0.0, "absorption_of_a_small_sphere_in_water_um2_per_um3": {"400 to 700 nm": 13, "700 to 1350 nm": 4.3}, "mean_interband_ε2_from_800_to_2500_nm": 39}, "ground_state": {"method": "r²SCAN", "program": "dft", "energy_above_hull_meV_per_atom": 90, "magnetic_order": "none"}, "notes_on_the_results": {"notes": ["The free electrons' plasma energy is 4.00 eV (3.7 across c and 4.6 along c). The plasmon is given for light polarised along c, where the crystal conducts best. That polarisation's ε₁ first rises through zero at 1.38 eV, but with an ε₂ of 29 that is too damped to count as a plasmon. The lowest zero that is sharp, or has little loss, is the plasmon at 17.39 eV.", "For light polarised along c, the ε₂ of the transitions between bands is already over 1 at 0.3 eV, the lowest energy that is looked at, so no onset is given. A clear window, in which it stays under 1 just above the plasmon, is looked for only where the plasmon lies under 5 eV.", "At 633 nm, by axis, ε is 2.5 + 22i across c and −3.4 + 21i along c. Depending on the polarisation, it reflects 54% across c and 58% along c, a contrast of 4 points.", "The absorption of a small sphere of it in water has no strong, clear peak between 0.5 and 5 eV, but rises to 59 μm² per μm³ by 5 eV. The sphere's plasmon needs ε₁ near −3.5 and a small ε₂.", "From 3.07 eV to 4.00 eV, ε₁ is negative for one polarisation and positive for another, and that is the widest of several such stretches. But to count as hyperbolic it has to be larger in size than ε₂ in both, and no such range is 0.05 eV wide. Within that stretch it comes nearest at 3.68 eV, where ε is −5.5 + 15i across c and 3.0 + 14i along c."]}, "run_times": {"this_property": ["r²SCAN single point with independent-particle optics (4 atoms, 768 k-points, 384-point k-mesh for the optics, 73 bands, k·p interpolation between the k-points): 58 s on 4 vCPUs (Intel Xeon)."]}}